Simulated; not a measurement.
{"formula": "Y3ScS6", "space_group": "R-3", "property": "phonon spectrum", "method": {"name": "harmonic phonons by finite displacements in r²SCAN", "program": "The DFT code for the forces and phonopy 4.13 for the interpolation, with our own scripts for the force constants and sums", "known_error": "In our tests of r²SCAN on insulators without moments, the highest optical frequency at Γ, without any longitudinal shift, was typically 1.3% from the measured one (91 crystals) and the entropy at 298 K 1.2% (62), with nine in ten within about 6 and 4%, but one soft polar mode was 30% too low."}, "notes": ["The force constants are from frozen waves at 4 distinct wavevectors, on a superlattice that is at least 15 Å across.", "The LO–TO splitting is from Born charges and ε∞ found by perturbation theory with r²SCAN.", "The optical frequencies at Γ are without the shift of the longitudinal modes.", "The sums over the modes are given whether or not the crystal survives to each temperature, and leave out anharmonicity and thermal expansion.", "An instability between the calculated wavevectors could be missed, as could a weak one to a uniform strain.", "The Debye temperature is that of a Debye spectrum with the same mean frequency, and can lie far from the usual one, which rests on the sound waves.", "The dispersion's lines are in the reciprocal axes of the conventional cell, and run from Γ up to the wave that doubles the primitive cell. A point with * is interpolated, which is least sure for the lowest branches, and can make a real mode imaginary. At ζ = 0 the longitudinal modes have their shift for that direction.", "Wavevectors q are in the reciprocal axes of the conventional cell.", "The remaining notes are on the crystal's structure and ground state.", "The gap in r²SCAN is typically 20 to 30% too narrow, by our tests."], "caution": "The crystal's structure or ground state is in some doubt; see the notes after the results.", "values": {"has_imaginary_modes": false, "highest_frequency_cm-1": 379, "optical_frequencies_at_gamma_cm-1": [73, 73, 78, 99, 105, 105, 106, 106, 110, 117, 130, 130, 141, 158, 159, 159, 172, 172, 174, 174, 175, 187, 187, 189, 198, 202, 202, 202, 202, 213, 217, 217, 224, 224, 224, 237, 238, 238, 240, 253, 253, 264, 264, 278, 278, 282, 293, 293, 295, 295, 322, 322, 323, 327, 327, 336, 359], "highest_longitudinal_frequency_at_gamma_cm-1": 379, "frequencies_at_zone_boundary_cm-1": {"q = (1/2, 0, 1/2)": [52, 54, 60, 64, 87, 87, 93, 93, 103, 103, 106, 106, 112, 113, 129, 130, 150, 154, 157, 163, 168, 178, 180, 181, 185, 190, 196, 196, 198, 201, 206, 208, 213, 217, 219, 220, 225, 228, 239, 240, 244, 247, 249, 256, 269, 275, 278, 281, 287, 288, 298, 301, 310, 317, 318, 329, 340, 346, 363, 366], "q = (0, 1/2, 1)": [60, 68, 69, 76, 77, 78, 84, 91, 96, 97, 108, 111, 115, 125, 134, 136, 141, 155, 159, 161, 168, 172, 173, 180, 183, 185, 193, 194, 194, 199, 205, 205, 208, 216, 217, 220, 225, 232, 239, 240, 243, 245, 258, 262, 265, 274, 275, 280, 286, 296, 298, 305, 312, 312, 318, 329, 349, 354, 364, 364], "q = (0, 0, 3/2)": [69, 69, 72, 72, 74, 89, 92, 92, 92, 101, 102, 102, 115, 115, 130, 130, 154, 162, 162, 162, 170, 174, 174, 179, 179, 180, 189, 189, 189, 195, 209, 209, 210, 210, 223, 228, 228, 229, 229, 239, 239, 247, 252, 268, 268, 269, 269, 278, 291, 291, 299, 299, 309, 335, 336, 336, 345, 345, 364, 365]}, "dispersion_cm-1": {"(ζ, 0, 0)": {"ζ = 0": [0, 0, 0, 73, 73, 78, 99, 105, 105, 106, 106, 110, 117, 130, 130, 141, 158, 159, 159, 172, 172, 173, 174, 175, 187, 189, 194, 198, 202, 202, 202, 206, 213, 217, 218, 224, 224, 224, 237, 238, 240, 253, 253, 255, 264, 278, 278, 282, 285, 293, 293, 295, 315, 322, 322, 323, 327, 336, 359, 378], "ζ = 3/4*": [58, 63, 67, 75, 81, 84, 88, 91, 97, 101, 106, 113, 116, 119, 128, 134, 140, 147, 159, 161, 169, 172, 179, 181, 184, 186, 191, 192, 198, 199, 202, 211, 212, 215, 219, 223, 226, 230, 234, 240, 242, 247, 250, 265, 268, 273, 275, 275, 285, 290, 300, 304, 312, 322, 325, 334, 338, 353, 362, 367], "ζ = 3/2": [60, 68, 69, 76, 77, 78, 84, 91, 96, 97, 108, 111, 115, 125, 134, 136, 141, 155, 159, 161, 168, 172, 173, 180, 183, 185, 193, 194, 194, 199, 205, 205, 208, 216, 217, 220, 225, 232, 239, 240, 243, 245, 258, 262, 265, 274, 275, 280, 286, 296, 298, 305, 312, 312, 318, 329, 349, 354, 364, 364]}, "(ζ, ζ, 0)": {"ζ = 0": [0, 0, 0, 73, 73, 78, 99, 105, 105, 106, 106, 110, 117, 130, 130, 141, 158, 159, 159, 172, 172, 173, 174, 175, 187, 189, 194, 198, 202, 202, 202, 206, 213, 217, 218, 224, 224, 224, 237, 238, 240, 253, 253, 255, 264, 278, 278, 282, 285, 293, 293, 295, 315, 322, 322, 323, 327, 336, 359, 378], "ζ = 1/3*": [50, 57, 71, 75, 78, 82, 86, 93, 98, 103, 105, 107, 112, 125, 128, 141, 144, 155, 160, 164, 166, 167, 174, 182, 186, 188, 194, 194, 197, 202, 205, 208, 211, 214, 216, 219, 226, 231, 238, 240, 243, 247, 251, 260, 268, 276, 278, 281, 285, 294, 299, 304, 311, 313, 315, 329, 344, 352, 360, 369], "ζ = 1/2": [60, 68, 69, 76, 77, 78, 84, 91, 96, 97, 108, 111, 115, 125, 134, 136, 141, 155, 159, 161, 168, 172, 173, 180, 183, 185, 193, 194, 194, 199, 205, 205, 208, 216, 217, 220, 225, 232, 239, 240, 243, 245, 258, 262, 265, 274, 275, 280, 286, 296, 298, 305, 312, 312, 318, 329, 349, 354, 364, 364]}, "(0, 0, ζ)": {"ζ = 0": [0, 0, 0, 73, 73, 78, 99, 105, 105, 106, 106, 110, 117, 130, 130, 141, 158, 159, 159, 172, 172, 173, 173, 184, 187, 187, 189, 199, 202, 202, 202, 202, 213, 217, 217, 224, 224, 234, 238, 238, 240, 247, 253, 258, 264, 264, 278, 278, 293, 293, 295, 295, 310, 322, 322, 327, 327, 336, 359, 379], "ζ = 3/4*": [46, 46, 78, 83, 83, 89, 92, 92, 103, 104, 104, 104, 108, 118, 118, 145, 145, 145, 159, 159, 169, 175, 175, 183, 187, 187, 193, 194, 194, 201, 208, 208, 215, 215, 217, 228, 228, 232, 236, 240, 240, 247, 252, 263, 267, 267, 275, 275, 285, 285, 301, 301, 314, 325, 325, 331, 339, 339, 363, 369], "ζ = 3/2": [69, 69, 72, 72, 74, 89, 92, 92, 92, 101, 102, 102, 115, 115, 130, 130, 154, 162, 162, 162, 170, 174, 174, 179, 179, 180, 189, 189, 189, 195, 209, 209, 210, 210, 223, 228, 228, 229, 229, 239, 239, 247, 252, 268, 268, 269, 269, 278, 291, 291, 299, 299, 309, 335, 336, 336, 345, 345, 364, 365]}}, "density_of_states": {"bin_width_cm-1": 20, "percent_of_modes": [0, 1, 2, 5, 7, 7, 4, 5, 7, 10, 9, 8, 6, 7, 5, 6, 4, 3, 3]}, "mean_frequency_cm-1": 203, "mean_frequency_by_element_cm-1": {"Y": 145, "Sc": 211, "S": 230}, "debye_temperature_of_the_mean_frequency_K": 389, "widest_gap_cm-1": 0, "zero_point_energy_meV_per_atom": 37.7, "vibrational_free_energy_meV_per_atom": {"50 K": 37, "100 K": 35, "200 K": 19, "298 K": -7, "600 K": -127, "1000 K": -346}, "vibrational_entropy_J_per_K_mol_atoms": {"50 K": 2.4, "100 K": 8.6, "200 K": 20.6, "298 K": 29.3, "600 K": 45.9, "1000 K": 58.5}, "isochoric_heat_capacity_J_per_K_mol_atoms": {"50 K": 5.2, "100 K": 13.3, "200 K": 20.6, "298 K": 22.8, "600 K": 24.4, "1000 K": 24.7}, "isochoric_specific_heat_at_298_K_J_per_g_K": 0.452, "mean_on_site_force_constant_N_per_m": {"Y": 134, "Sc": 135, "S": 112}, "rms_displacement_along_one_axis_at_298_K_Å": {"Y": 0.091, "Sc": 0.092, "S": 0.097}, "rms_displacement_along_one_axis_at_0_K_Å": {"Y": 0.041, "Sc": 0.047, "S": 0.053}, "rms_displacement_by_axis_at_298_K_Å": {"Y": {"c": 0.093, "perpendicular to c": 0.09}, "Sc": {"c": 0.096, "perpendicular to c": 0.09}, "S": {"c": 0.105, "perpendicular to c": 0.093}}}, "structure": {"cell": {"a": 11.283, "c": 13.362}, "sites": [["Y", "18f", 0.0504, 0.2712, 0.2008], ["Sc", "3a", 0, 0, 0], ["Sc", "3b", 0, 0, 0.5], ["S", "18f", 0.0208, 0.2049, 0.398], ["S", "18f", 0.0309, 0.1912, 0.882]], "relaxed_in": "r²SCAN", "starting_structure": "a calculated one from the Alexandria database"}, "ground_state": {"method": "r²SCAN", "program": "dft", "energy_above_hull_meV_per_atom": 19, "magnetic_order": "none"}, "notes_on_the_results": {"notes": ["The zone's boundary is listed only where a wave doubles the cell. The softest mode there has 57% of its kinetic energy on Y and 35% on S.", "The spectrum has no gap wider than 6 cm⁻¹.", "The remaining notes are on the crystal's structure and ground state.", "Another structure of this formula, one built by analogy with a form of Er₃ScS₆, in space group P2_1/m, lies 7 meV per atom below the crystal."]}, "run_times": {"this_property": ["r²SCAN single point (20 atoms, 32 k-points): 18 s on 4 vCPUs (Intel Xeon).", "r²SCAN single point, 95 runs: from 8 s (20 atoms, 32 k-points) to 54 s (40 atoms, 16 k-points) on 16 vCPUs, summing to 38 min.", "r²SCAN DFPT permittivity and Born charges with their ground state (20 atoms, 32 k-points, further k-points of its own for the field's response): 42 s on 16 vCPUs (Intel Xeon).", "phonopy, phonon spectrum and thermal properties from given force constants (20 atoms): 4 s on 4 vCPUs (AMD EPYC).", "phonopy, phonon density of states from given force constants (20 atoms): 2 s on 4 vCPUs (AMD EPYC).", "phonopy, phonon dispersion from given force constants (20 atoms): 2 s on 4 vCPUs (Intel Xeon).", "Together these used 10 vCPU-hours."]}}